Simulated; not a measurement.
{"formula": "CsLiAuSb", "space_group": "R3m", "property": "Mössbauer parameters", "of": {"nucleus": "197Au"}, "method": {"name": "r²SCAN+rVV10", "program": "dft", "known_error": "Those of linear gold(I) were 11 to 38% too small, and those of square-planar gold(III) up to 1.9 mm/s off, most of all where the measured one is near zero."}, "notes": ["Spin–orbit coupling is left out, which can move the gradients at and beside Au and Sb. In our tests it moved some heavy elements' by next to nothing, and Bi's in Bi₂Se₃ by over half.", "The line was fitted to shifts from −1.47 to +2.45 mm/s, so one outside that range may be further off.", "The remaining notes are on the crystal's structure and ground state.", "The ground state's two gaps alone don't show whether spin–orbit coupling has inverted the bands."], "caution": "The crystal's structure or ground state is in some doubt; see the notes after the results.", "structure": {"cell": {"a": 4.754, "c": 19.15}, "sites": [["Cs", "3a", 0, 0, 0], ["Li", "3a", 0, 0, 0.174], ["Au", "3a", 0, 0, 0.8151], ["Sb", "3a", 0, 0, 0.4944]], "relaxed_in": "r²SCAN+rVV10", "starting_structure": "a calculated one from the Alexandria database"}, "values": {"sites": {"Au": {"isomer_shift_mm_per_s": null, "quadrupole_splitting_mm_per_s": 4.11, "Vzz_1e21_V_per_m2": 38.8, "asymmetry": 0, "Vzz_axis": "along c"}}}, "ground_state": {"method": "r²SCAN+rVV10", "program": "dft", "energy_above_hull_meV_per_atom": 42, "magnetic_order": "none"}, "notes_on_the_results": {"notes": ["The parameters are for atoms at rest. Velocities are for the γ ray of 77.3 keV. The splitting has the sign of eQVzz, for the ground level's tabulated quadrupole moment Q of +547 mb (Stone, IAEA, INDC(NDS)-0833, 2021).", "At Au the isomer shift comes out as +2.82 mm/s.", "By Löwdin's projections in the DFT code, Au's d orbitals hold 9.74 electrons, and dxy + dx²−y² − (dxz + dyz)/2 − dz² is −0.05, with z along the axis of Vzz. These counts move charge from anions to cations, so they compare only between sites with like neighbours, and to about 0.03 electron. A positive imbalance makes Vzz more positive, but uneven p orbitals, which aren't counted, often outweigh it.", "The isomer shift is against a source in Pt, from the density at the nucleus by a straight line that is fitted to the measured shifts of 12 sites. It misses those by nearly a fifth of their range, so the shift isn't given as a value.", "The remaining notes are on the crystal's structure and ground state.", "The ground state's bands, in r²SCAN+rVV10, touch or overlap only slightly, and that functional can close a real gap."]}, "run_times": {"this_property": ["r²SCAN+rVV10 single point with electric field gradients (4 atoms, 8,640 k-points): 4.4 min on 4 vCPUs (Intel Xeon).", "r²SCAN+rVV10 single point with electric field gradients on a coarser k-mesh as a check (4 atoms, 4,000 k-points): 1.8 min on 4 vCPUs (Intel Xeon).", "r²SCAN+rVV10 single point (4 atoms, 1,936 k-points): 26 s on 4 vCPUs (Intel Xeon).", "Together these used 27 vCPU-minutes."]}}